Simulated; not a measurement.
{"formula": "Ca3Pd3Ga8", "space_group": "C2/m", "property": "plasma frequency and Fermi velocity", "method": {"name": "r²SCAN", "program": "The DFT code and BoltzTraP2 26.3.1", "known_error": "In our tests on 28 metals, its plasma frequencies missed the measured ones by 13% in the median and were mostly too high, most of all in the magnets Fe and FeSn, at 1.7 and 2.6 times the measured."}, "notes": ["BoltzTraP2 interpolated the bands from 1690 irreducible k-points. The sums over the Fermi surface are at 300 K, without spin–orbit coupling. The plasma frequency is Drude's, unscreened. All electrons are taken to have one mean free path λ, which isn't calculated. Correlations that make electrons heavier are left out."], "structure": {"cell": {"a": 15.565, "b": 4.353, "c": 9.153, "beta": 123.72}, "sites": [["Ca", "2a", 0, 0, 0], ["Ca", "4i", 0.2932, 0, 0.3021], ["Pd", "2c", 0, 0, 0.5], ["Pd", "4i", 0.3366, 0, 0.9969], ["Ga", "4i", 0.1387, 0, 0.8448], ["Ga", "4i", 0.1405, 0, 0.4243], ["Ga", "4i", 0.3433, 0, 0.7216], ["Ga", "4i", 0.4975, 0, 0.3198]], "relaxed_in": "r²SCAN", "starting_structure": "a calculated one from the Alexandria database"}, "values": {"plasma_frequency_eV": 3.54, "rms_fermi_velocity_1e5_m_per_s": 5.54, "resistivity_times_mean_free_path_1e-16_ohm_m2": 23.7, "lowest_plasma_frequency_eV": 2.54, "highest_plasma_frequency_eV": 4.59, "resistivity_times_mean_free_path_along_best_axis_1e-16_ohm_m2": 14.4, "resistivity_times_mean_free_path_along_worst_axis_1e-16_ohm_m2": 43.5}, "ground_state": {"method": "r²SCAN", "program": "dft", "energy_above_hull_meV_per_atom": 38, "magnetic_order": "none"}, "notes_on_the_results": {"notes": ["The plasma frequency is 4.59 eV along b, 3.19 at 12° from the normal to the ab plane and 2.54 at 12° from a, with a root mean square of 3.54. On their own k-mesh, these sums have 0.29 states per eV and atom at the Fermi level.", "The resistivity times λ is 14.4 × 10⁻¹⁶ Ω m² along b, 29.4 at 8° from the normal to the ab plane and 43.5 at 8° from a, with a harmonic mean of 23.7.", "The remaining notes are on the crystal's structure and ground state.", "Another structure of this formula, one from Alexandria in space group Immm, lies 23 meV per atom below the crystal."]}, "run_times": {"this_property": ["r²SCAN single point with band energies, 8 runs (14 atoms, 189 k-points): from 30 s (bands at 85 k-points) to 85 s (bands at 320 k-points) on 16 vCPUs, summing to 7.4 min.", "BoltzTraP2, band interpolation and Boltzmann transport, 4 runs (14 atoms): from 3 s (6 bands, 85 irreducible k-points) to 15 s (7 bands, 1,690 irreducible k-points) on 4 vCPUs (AMD EPYC), summing to 28 s.", "Together these used 2.0 vCPU-hours."]}}